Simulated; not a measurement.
{"subject": "Diffusion of Re along the Σ5 (210)[001] symmetric tilt boundary of W (bcc)", "series": ["Solutes and the host's own atoms diffusing along the Σ5 (210)[001] symmetric tilt boundary of W (bcc), in which the moving element changes", "Diffusion of Re along grain boundaries of W (bcc), in which the boundary changes", "Diffusion of Re along the Σ5 (210)[001] symmetric tilt boundary of metals, in which the host changes"], "method": "Plane-wave PAW r²SCAN, at a cutoff of 420 eV, with no spin–orbit coupling, zero-point energy, tunnelling or entropy. The periodic cell has 146 sites and one defect, 7.1 Å from its images. Its size is fixed, as are the atoms at its second boundary, 13.2 Å away. The perfect crystal's cell has 128 sites, and meshes that are about as dense. A learned potential proposed the defect's forms and the hops between them, some of several atoms at once, within about 4.5 Å of the boundary. An optimiser of ours then relaxed on r²SCAN's forces the forms that might be lowest, and the forms and saddles of the lowest routes, aiming at 0.03 eV/Å, on 4 k-points and with a Gaussian smearing of 0.25 eV. Those runs had no spin. It passed by those of the host's hops that the potential, corrected by the case's DFT results, put about 0.3 eV or more under their route's top. For some lesser hop it found only a path that stays under the route's top, and no saddle. Hops in which atoms pass from site to site in a ring round the cell were left out. Each relaxed hop was traced from end to end, in steps that move no atom by more than about 1 Å, so a short one may have no points but its ends and its top. No frequencies were calculated. Each energy is a single point on 24 k-points, with a search for lower electronic states, extrapolated from a smearing of 0.15 eV. There the program solves a few k-points and interpolates to the rest, and the search's trials take a coarser mesh. The other methods are such single points on r²SCAN's deciding structures, on 24 k-points, scaled to their own volume of W: PBEsol (330 eV, lengths × 0.9952) and RPBE (330 eV, lengths × 1.0091). Lengths, charges and moments are r²SCAN's. A route is a chain of hops that carries Re on without end, at least partly along the named direction, and its migration barrier is its highest point over that defect's lowest form. A guest and its vacancy or extra atom travel together, within about half the cell's width, so routes on which they part are left out. Each activation energy counts from the lowest state in its own cell, so where the boundary binds the mover it can have a higher one than the crystal and still carry more. An activation energy adds the cost of forming that defect from the lowest state of Re in the same cell, with the host's atoms taken from or given to the perfect crystal.", "known_errors": "In random cases without a gap, a second search, twice as hard and on another potential, changed the easiest direction's value by 0.03 eV on average (2% of the mean value), and by over 0.1 eV in 4 of 32, and the other direction's by 0.02 eV on average (1% of the mean value), and by over 0.1 eV in 3 of 32. In tests, mostly of metals' grain boundaries, a new search in a cell of about twice the area changed the easiest direction's value by 0.15 eV on average (8% of the mean value), and by over 0.1 eV in 7 of 12, and the other direction's by 0.13 eV on average (6% of the mean value), and by over 0.1 eV in 3 of 11. One ordered boundary or interface at 0 K isn't a real one, which is more disordered and has many routes.", "lab_check": "This sort missed its lab check, of activation energies in metals. Differences between guests in one metal were off by 0.41 eV, or 148% of their measured size. Differences between metals' self-diffusion were off by 0.50 eV, or 54% of their measured size. Most guests' measurements are of the triple product, which includes segregation, and were compared with the route's top over the guest in the perfect crystal. The median of three of our higher-energy boundaries stood for a polycrystal. Each was taken in its easiest direction, though a real polycrystal needs the harder ones too.", "clean_boundary": {"method": "r²SCAN", "crystal": "bcc", "sigma": 5, "disorientation_deg": 36.87, "energy_J_m2": 2.856, "excess_volume_A": 0.3, "work_of_separation_J_m2": 5.21, "roomiest_hole_radius_A": 2.09, "roomiest_hole_radius_in_the_bulk_A": 1.77, "repeat_in_coincidence_cells": 4, "found_by": "A search of 7,752 trials on interatomic potentials, ranked by the learned PET-MAD, varied the grains' slide, the boundary's number of atoms and its repeat, at the crystal's composition. r²SCAN relaxed the lowest candidates, and this is the lowest of those that ended soundly, or the simplest that ties with it. Another form lies within 3% of its energy."}, "doubts": ["Some of these results are doubtful; see the notes after them."], "in_the_perfect_crystal": [{"defect": "Re on a site", "searched": {"PET-MAD": {"starts": 5, "forms": 1}, "r²SCAN": {"forms": 1}}, "forms": [{"form": "A", "Re": {"neighbours_A": {"W": [2.74, 2.74, 2.74, 2.74, 2.74, 2.74, 2.74, 2.74, 3.16, 3.16, 3.16, 3.16, 3.16, 3.16]}, "next_atom_beyond_those_A": 4.48, "Voronoi_volume_A3": 15.8, "from_the_nearest_W_site_A": 0.0, "Bader_charge_e": -0.71}, "over_the_lowest_form_eV": {"r²SCAN": 0.0}}], "lowest_form_over_the_lowest_state_of_Re_here_eV": {"r²SCAN": 0.0, "PBEsol": 0.0, "RPBE": 0.0}}, {"defect": "Re in place of W, with one W vacancy", "searched": {"PET-MAD": {"starts": 25, "forms": 5, "paths": 13}, "r²SCAN": {"forms": 2, "paths": 2}}, "forms": [{"form": "A", "Re": {"neighbours_A": {"W": [2.7, 2.7, 2.7, 2.7, 2.76, 2.76, 2.76, 2.76, 3.16, 3.16, 3.16, 3.16, 3.2]}, "next_atom_beyond_those_A": 4.43, "Voronoi_volume_A3": 16.0, "from_the_nearest_W_site_A": 0.04, "Bader_charge_e": -0.8}, "emptiest_W_site_before_it_was_emptied": {"neighbours_A": {"W": [2.74, 2.74, 2.74, 2.74, 2.74, 2.74, 2.74, 2.74, 3.17, 3.17, 3.17, 3.17, 3.17, 3.17]}, "next_atom_beyond_those_A": 4.48, "Voronoi_volume_A3": 15.9}, "nearest_atom_to_that_site_now_A": 2.71, "Re_to_that_A": 3.13, "over_the_lowest_form_eV": {"r²SCAN": 0.0}}, {"form": "B", "Re": {"neighbours_A": {"W": [2.71, 2.71, 2.71, 2.71, 2.73, 2.73, 2.74, 3.15, 3.15, 3.15, 3.17, 3.17, 3.17]}, "next_atom_beyond_those_A": 4.46, "Voronoi_volume_A3": 17.2, "from_the_nearest_W_site_A": 0.0, "Bader_charge_e": -0.63}, "emptiest_W_site_before_it_was_emptied": {"neighbours_A": {"W": [2.74, 2.74, 2.74, 2.74, 2.74, 2.74, 2.74, 2.74, 3.17, 3.17, 3.17, 3.17, 3.17, 3.17]}, "next_atom_beyond_those_A": 4.48, "Voronoi_volume_A3": 15.9}, "nearest_atom_to_that_site_now_A": 2.71, "Re_to_that_A": 2.75, "over_the_lowest_form_eV": {"r²SCAN": 0.0}}], "lowest_form_over_the_lowest_state_of_Re_here_eV": {"r²SCAN": 3.34, "PBEsol": 3.18, "RPBE": 2.97}, "main_hops": [{"hop": 1, "between_forms": ["B", "B"], "atoms_that_move_A": [["Re", 2.75]], "Re_at_the_top": {"neighbours_A": {"W": [2.65, 2.65, 2.66, 2.67, 2.67, 2.67]}, "next_atom_beyond_those_A": 3.27, "Voronoi_volume_A3": 19.3, "Bader_charge_e": -0.46}, "top_over_its_two_ends_eV": {"r²SCAN": [1.97, 1.97]}, "top_over_the_lowest_form_eV": {"r²SCAN": 1.97}}], "lowest_route_in_any_direction": {"hops_in_a_repeat": 5, "repeat_A": 2.74, "highest_hop": 1, "migration_barrier_eV": {"r²SCAN": 1.97, "PBEsol": 1.76, "RPBE": 1.7}}}, {"defect": "Re as an interstitial, or on a site beside an interstitial W atom", "not_calculated": "The learned potential put this defect's forms, and any routes that it found, over 1 eV above another's."}], "at_the_boundary": [{"defect": "Re on a site", "searched": {"PET-MAD": {"starts": 41, "forms": 25}, "r²SCAN": {"forms": 5}}, "forms": [{"form": "A", "Re": {"height_A": 0.34, "neighbours_A": {"W": [2.5, 2.56, 2.62, 2.65, 2.75, 2.75, 2.79, 2.91, 2.99]}, "next_atom_beyond_those_A": 3.3, "Voronoi_volume_A3": 15.8, "from_the_nearest_W_site_A": 0.05, "Bader_charge_e": -0.73}, "over_the_lowest_form_eV": {"r²SCAN": 0.0}}, {"form": "B", "Re": {"height_A": 0.34, "neighbours_A": {"W": [2.51, 2.55, 2.62, 2.67, 2.73, 2.74, 2.79, 2.91, 2.98]}, "next_atom_beyond_those_A": 3.3, "Voronoi_volume_A3": 15.8, "from_the_nearest_W_site_A": 0.44, "Bader_charge_e": -0.73}, "over_the_lowest_form_eV": {"r²SCAN": 0.04}}, {"form": "C", "Re": {"height_A": 1.07, "neighbours_A": {"W": [2.62, 2.62, 2.65, 2.66, 2.71, 2.76, 2.76, 3.0, 3.04, 3.18, 3.2]}, "next_atom_beyond_those_A": 3.39, "Voronoi_volume_A3": 16.2, "from_the_nearest_W_site_A": 0.08, "Bader_charge_e": -0.7}, "over_the_lowest_form_eV": {"r²SCAN": 0.06}}], "lowest_form_over_the_lowest_state_of_Re_here_eV": {"r²SCAN": 0.0, "PBEsol": 0.0, "RPBE": 0.0}}, {"defect": "Re in place of W, with one W vacancy", "searched": {"PET-MAD": {"starts": 296, "forms": 356, "paths": 534}, "r²SCAN": {"forms": 67, "paths": 25, "further_tops_looked_at": 14}}, "forms": [{"form": "A", "Re": {"height_A": 1.08, "neighbours_A": {"W": [2.59, 2.61, 2.66, 2.69, 2.71, 2.82, 2.95, 3.01, 3.07, 3.1, 3.2, 3.21]}, "next_atom_beyond_those_A": 4.25, "Voronoi_volume_A3": 16.6, "from_the_nearest_W_site_A": 0.15, "Bader_charge_e": -0.7}, "emptiest_W_site_before_it_was_emptied": {"height_A": 0.32, "neighbours_A": {"W": [2.52, 2.58, 2.63, 2.66, 2.74, 2.78, 2.79, 2.94, 3.04]}, "next_atom_beyond_those_A": 3.29, "Voronoi_volume_A3": 16.1}, "nearest_atom_to_that_site_now_A": 1.65, "Re_to_that_A": 3.09, "host_atoms_well_off_their_sites": 3, "over_the_lowest_form_eV": {"r²SCAN": 0.0}}, {"form": "B", "Re": {"height_A": 1.08, "neighbours_A": {"W": [2.62, 2.62, 2.64, 2.65, 2.72, 2.8, 2.98, 3.02, 3.06, 3.1, 3.2, 3.22]}, "next_atom_beyond_those_A": 4.26, "Voronoi_volume_A3": 16.6, "from_the_nearest_W_site_A": 0.16, "Bader_charge_e": -0.7}, "emptiest_W_site_before_it_was_emptied": {"height_A": 0.32, "neighbours_A": {"W": [2.52, 2.58, 2.63, 2.66, 2.74, 2.78, 2.79, 2.94, 3.04]}, "next_atom_beyond_those_A": 3.29, "Voronoi_volume_A3": 16.1}, "nearest_atom_to_that_site_now_A": 1.42, "Re_to_that_A": 5.33, "host_atoms_well_off_their_sites": 2, "over_the_lowest_form_eV": {"r²SCAN": 0.02}}, {"form": "C", "Re": {"height_A": 1.08, "neighbours_A": {"W": [2.62, 2.63, 2.64, 2.65, 2.72, 2.8, 2.97, 3.03, 3.06, 3.1, 3.2, 3.22]}, "next_atom_beyond_those_A": 4.25, "Voronoi_volume_A3": 16.6, "from_the_nearest_W_site_A": 0.12, "Bader_charge_e": -0.69}, "emptiest_W_site_before_it_was_emptied": {"height_A": 0.32, "neighbours_A": {"W": [2.52, 2.58, 2.63, 2.66, 2.74, 2.78, 2.79, 2.94, 3.04]}, "next_atom_beyond_those_A": 3.29, "Voronoi_volume_A3": 16.1}, "nearest_atom_to_that_site_now_A": 1.6, "Re_to_that_A": 3.05, "host_atoms_well_off_their_sites": 2, "over_the_lowest_form_eV": {"r²SCAN": 0.05}}, {"form": "D", "Re": {"height_A": 1.07, "neighbours_A": {"W": [2.56, 2.61, 2.65, 2.66, 2.77, 2.79, 2.8, 2.99, 3.05, 3.16, 3.18, 3.27]}, "next_atom_beyond_those_A": 4.11, "Voronoi_volume_A3": 16.2, "from_the_nearest_W_site_A": 0.12, "Bader_charge_e": -0.71}, "emptiest_W_site_before_it_was_emptied": {"height_A": 0.32, "neighbours_A": {"W": [2.52, 2.58, 2.63, 2.66, 2.74, 2.78, 2.79, 2.94, 3.04]}, "next_atom_beyond_those_A": 3.29, "Voronoi_volume_A3": 16.1}, "nearest_atom_to_that_site_now_A": 1.63, "Re_to_that_A": 5.55, "host_atoms_well_off_their_sites": 2, "over_the_lowest_form_eV": {"r²SCAN": 0.07}}, {"form": "E", "Re": {"height_A": 0.29, "neighbours_A": {"W": [2.55, 2.57, 2.63, 2.64, 2.65, 2.71, 2.77, 3.09, 3.1]}, "next_atom_beyond_those_A": 3.7, "Voronoi_volume_A3": 17.2, "from_the_nearest_W_site_A": 1.01, "Bader_charge_e": -0.71}, "emptiest_W_site_before_it_was_emptied": {"height_A": 1.06, "neighbours_A": {"W": [2.62, 2.65, 2.67, 2.68, 2.72, 2.83, 2.85, 3.04, 3.1, 3.12, 3.14, 3.18, 3.38]}, "next_atom_beyond_those_A": 4.21, "Voronoi_volume_A3": 16.3}, "nearest_atom_to_that_site_now_A": 2.35, "Re_to_that_A": 2.35, "host_atoms_well_off_their_sites": 1, "over_the_lowest_form_eV": {"r²SCAN": 1.66}}, {"form": "F", "Re": {"height_A": 0.06, "neighbours_A": {"W": [2.52, 2.53, 2.56, 2.58, 2.73, 2.77, 2.92, 3.04]}, "next_atom_beyond_those_A": 3.26, "Voronoi_volume_A3": 16.5, "from_the_nearest_W_site_A": 0.14, "Bader_charge_e": -0.66}, "emptiest_W_site_before_it_was_emptied": {"height_A": 1.03, "neighbours_A": {"W": [2.62, 2.62, 2.67, 2.68, 2.74, 2.79, 2.85, 2.97, 3.1, 3.18, 3.21]}, "next_atom_beyond_those_A": 3.42, "Voronoi_volume_A3": 16.5}, "nearest_atom_to_that_site_now_A": 2.28, "Re_to_that_A": 3.64, "over_the_lowest_form_eV": {"r²SCAN": 1.72}}, {"form": "G", "Re": {"height_A": 0.3, "neighbours_A": {"W": [2.52, 2.58, 2.66, 2.68, 2.71, 2.72, 2.95, 3.0]}, "next_atom_beyond_those_A": 3.29, "Voronoi_volume_A3": 17.1, "from_the_nearest_W_site_A": 0.07, "Bader_charge_e": -0.7}, "emptiest_W_site_before_it_was_emptied": {"height_A": 2.52, "neighbours_A": {"W": [2.64, 2.65, 2.66, 2.66, 2.73, 2.74, 2.81, 2.81, 3.06, 3.1, 3.12, 3.16, 3.18]}, "next_atom_beyond_those_A": 4.36, "Voronoi_volume_A3": 15.5}, "nearest_atom_to_that_site_now_A": 1.68, "Re_to_that_A": 2.71, "host_atoms_well_off_their_sites": 1, "over_the_lowest_form_eV": {"r²SCAN": 1.73}}, {"form": "H", "Re": {"height_A": 1.43, "neighbours_A": {"W": [2.69, 2.77, 2.8, 2.8, 2.86, 2.89, 3.02, 3.12, 3.15, 3.24, 3.27, 3.28, 3.31]}, "next_atom_beyond_those_A": 3.97, "Voronoi_volume_A3": 18.8, "from_the_nearest_W_site_A": 0.14, "Bader_charge_e": -0.58}, "emptiest_W_site_before_it_was_emptied": {"height_A": 1.06, "neighbours_A": {"W": [2.62, 2.67, 2.68, 2.69, 2.73, 2.75, 2.86, 2.94, 3.09, 3.14, 3.15, 3.18, 3.36]}, "next_atom_beyond_those_A": 4.21, "Voronoi_volume_A3": 16.1}, "nearest_atom_to_that_site_now_A": 2.13, "Re_to_that_A": 2.68, "host_atoms_well_off_their_sites": 5, "over_the_lowest_form_eV": {"r²SCAN": 2.12}}, {"form": "I", "Re": {"height_A": 0.46, "neighbours_A": {"W": [2.53, 2.57, 2.6, 2.65, 2.66, 2.71, 2.77, 2.85, 3.12]}, "next_atom_beyond_those_A": 3.63, "Voronoi_volume_A3": 17.6, "from_the_nearest_W_site_A": 0.29, "Bader_charge_e": -0.66}, "emptiest_W_site_before_it_was_emptied": {"height_A": 1.56, "neighbours_A": {"W": [2.72, 2.73, 2.78, 2.78, 2.79, 2.81, 2.82]}, "next_atom_beyond_those_A": 3.18, "Voronoi_volume_A3": 18.0}, "nearest_atom_to_that_site_now_A": 2.65, "Re_to_that_A": 2.93, "over_the_lowest_form_eV": {"r²SCAN": 2.52}}, {"form": "J", "Re": {"height_A": 0.27, "neighbours_A": {"W": [2.52, 2.55, 2.58, 2.65, 2.74, 2.82, 2.83, 2.86, 3.0]}, "next_atom_beyond_those_A": 3.29, "Voronoi_volume_A3": 15.9, "from_the_nearest_W_site_A": 0.7, "Bader_charge_e": -0.74}, "emptiest_W_site_before_it_was_emptied": {"height_A": 3.1, "neighbours_A": {"W": [2.67, 2.67, 2.72, 2.73, 2.74, 2.74, 2.75, 2.76]}, "next_atom_beyond_those_A": 3.12, "Voronoi_volume_A3": 15.9}, "nearest_atom_to_that_site_now_A": 2.64, "Re_to_that_A": 4.03, "over_the_lowest_form_eV": {"r²SCAN": 2.96}}], "lowest_form_over_the_lowest_state_of_Re_here_eV": {"r²SCAN": 0.48, "PBEsol": 0.43, "RPBE": 0.34}, "main_hops": [{"hop": 1, "between_forms": ["F", "E"], "atoms_that_move_A": [["W", 2.39], ["Re", 1.05], ["W", 0.99], ["W", 0.87]], "Re_at_the_top": {"height_A": 0.31, "neighbours_A": {"W": [2.53, 2.55, 2.57, 2.64, 2.69, 2.7, 2.73, 2.92]}, "next_atom_beyond_those_A": 3.23, "Voronoi_volume_A3": 15.9, "Bader_charge_e": -0.76}, "top_over_its_two_ends_eV": {"r²SCAN": [1.22, 1.29]}, "top_over_the_lowest_form_eV": {"r²SCAN": 2.95}}, {"hop": 2, "between_forms": ["H", "C"], "atoms_that_move_A": [["Re", 2.57], ["W", 2.16], ["W", 1.76], ["W", 1.32], ["W", 0.82]], "Re_at_the_top": {"height_A": 1.1, "neighbours_A": {"W": [2.56, 2.63, 2.69, 2.73, 2.78, 2.85, 2.92, 3.18]}, "next_atom_beyond_those_A": 3.38, "Voronoi_volume_A3": 18.6, "Bader_charge_e": -0.56}, "top_over_its_two_ends_eV": {"r²SCAN": [0.95, 3.02]}, "top_over_the_lowest_form_eV": {"r²SCAN": 3.06}}, {"hop": 3, "between_forms": ["J", "F"], "atoms_that_move_A": [["W", 2.49]], "W_at_the_top": {"height_A": 1.48, "neighbours_A": {"W": [2.7, 2.72, 2.74, 2.75, 2.75, 2.8, 2.86, 3.12, 3.14]}, "next_atom_beyond_those_A": 3.73, "Voronoi_volume_A3": 19.2, "Bader_charge_e": 0.05}, "top_over_its_two_ends_eV": {"r²SCAN": [0.41, 1.64]}}, {"hop": 4, "between_forms": ["J", "E"], "atoms_that_move_A": [["W", 2.52]], "W_at_the_top": {"height_A": 1.54, "neighbours_A": {"W": [2.71, 2.72, 2.72, 2.74, 2.74, 2.77, 3.19], "Re": [2.89]}, "next_atom_beyond_those_A": 3.44, "Voronoi_volume_A3": 19.2, "Bader_charge_e": 0.09}, "top_over_its_two_ends_eV": {"r²SCAN": [0.41, 1.71]}}, {"hop": 5, "between_forms": ["H", "one that isn't listed"], "atoms_that_move_A": [["W", 2.59], ["W", 1.35], ["W", 1.34], ["W", 1.27], ["W", 1.12], ["W", 1.04]], "W_at_the_top": {"height_A": 1.07, "neighbours_A": {"Re": [2.56], "W": [2.63, 2.66, 2.74, 2.74, 2.84, 2.97, 3.04, 3.14]}, "next_atom_beyond_those_A": 3.5, "Voronoi_volume_A3": 19.6, "Bader_charge_e": 0.09}, "top_over_the_lowest_form_eV": {"r²SCAN": 3.68}}, {"hop": 6, "between_forms": ["G", "I"], "atoms_that_move_A": [["W", 2.68], ["W", 1.04]], "W_at_the_top": {"height_A": 1.94, "neighbours_A": {"W": [2.59, 2.62, 2.77, 2.82, 2.84, 2.85], "Re": [2.67]}, "next_atom_beyond_those_A": 3.2, "Voronoi_volume_A3": 19.0, "Bader_charge_e": 0.11}, "top_over_its_two_ends_eV": {"r²SCAN": [2.05, 1.25]}, "top_over_the_lowest_form_eV": {"r²SCAN": 3.78}}], "lowest_route_along_[001]": {"highest_hop": 4, "migration_barrier_eV": {"r²SCAN": 3.37, "PBEsol": 3.25, "RPBE": 3.13}}, "lowest_route_along_[1-20]": {"hops_in_a_repeat": 19, "repeat_A": {"[001]": 0.0, "[1-20]": 7.09}, "highest_hop": 6, "migration_barrier_eV": {"r²SCAN": 3.78, "PBEsol": 3.73, "RPBE": 3.51}}}, {"defect": "Re as an interstitial, or on a site beside an interstitial W atom", "searched": {"PET-MAD": {"starts": 346, "forms": 220, "paths": 828}, "r²SCAN": {"forms": 33, "paths": 16, "further_tops_looked_at": 18}}, "forms": [{"form": "A", "Re": {"height_A": 1.47, "neighbours_A": {"W": [2.43, 2.49, 2.6, 2.66, 2.66, 2.71, 2.81, 2.86, 2.93, 2.97]}, "next_atom_beyond_those_A": 3.33, "Voronoi_volume_A3": 15.0, "from_the_nearest_W_site_A": 1.68, "Bader_charge_e": -0.76}, "host_atoms_well_off_their_sites": 3, "over_the_lowest_form_eV": {"r²SCAN": 0.0}}, {"form": "B", "Re": {"height_A": 0.54, "neighbours_A": {"W": [2.49, 2.61, 2.63, 2.66, 2.71, 2.75, 2.75, 2.81, 2.86, 2.89, 3.06]}, "next_atom_beyond_those_A": 3.51, "Voronoi_volume_A3": 15.2, "from_the_nearest_W_site_A": 0.76, "Bader_charge_e": -0.75}, "W_atom_farthest_off_a_site": {"height_A": 1.49, "neighbours_A": {"W": [2.44, 2.49, 2.63, 2.69, 2.75, 2.8, 2.85, 2.94, 2.99], "Re": [2.66]}, "next_atom_beyond_those_A": 3.29, "Voronoi_volume_A3": 15.2, "from_the_nearest_W_site_A": 1.7}, "Re_to_that_A": 2.66, "host_atoms_well_off_their_sites": 4, "over_the_lowest_form_eV": {"r²SCAN": 0.08}}, {"form": "C", "Re": {"height_A": 0.01, "neighbours_A": {"W": [2.33, 2.5, 2.52, 2.56, 2.58, 2.95, 3.02, 3.09, 3.09]}, "next_atom_beyond_those_A": 3.58, "Voronoi_volume_A3": 16.2, "from_the_nearest_W_site_A": 1.62, "Bader_charge_e": -0.74}, "over_the_lowest_form_eV": {"r²SCAN": 0.09}}, {"form": "D", "Re": {"height_A": 0.63, "neighbours_A": {"W": [2.55, 2.57, 2.61, 2.62, 2.63, 2.65, 2.68, 2.73, 2.98, 3.03, 3.19]}, "next_atom_beyond_those_A": 4.12, "Voronoi_volume_A3": 14.6, "from_the_nearest_W_site_A": 0.53, "Bader_charge_e": -0.82}, "W_atom_farthest_off_a_site": {"height_A": 0.15, "neighbours_A": {"W": [2.34, 2.43, 2.56, 2.75, 2.84], "Re": [2.61]}, "next_atom_beyond_those_A": 3.05, "Voronoi_volume_A3": 15.9, "from_the_nearest_W_site_A": 1.78}, "Re_to_that_A": 2.61, "host_atoms_well_off_their_sites": 1, "over_the_lowest_form_eV": {"r²SCAN": 0.1}}, {"form": "E", "Re": {"height_A": 0.23, "neighbours_A": {"W": [2.35, 2.45, 2.46, 2.63, 2.71, 2.75]}, "next_atom_beyond_those_A": 3.12, "Voronoi_volume_A3": 15.8, "from_the_nearest_W_site_A": 1.78, "Bader_charge_e": -0.72}, "over_the_lowest_form_eV": {"r²SCAN": 0.17}}, {"form": "F", "Re": {"height_A": 1.1, "neighbours_A": {"W": [2.61, 2.65, 2.7, 2.7, 2.7, 2.73, 2.79, 3.06, 3.1, 3.1, 3.14, 3.22]}, "next_atom_beyond_those_A": 3.54, "Voronoi_volume_A3": 16.2, "from_the_nearest_W_site_A": 0.07, "Bader_charge_e": -0.75}, "W_atom_farthest_off_a_site": {"height_A": 0.17, "neighbours_A": {"W": [2.34, 2.43, 2.57, 2.64, 2.75, 2.78]}, "next_atom_beyond_those_A": 3.04, "Voronoi_volume_A3": 16.0, "from_the_nearest_W_site_A": 1.79}, "Re_to_that_A": 4.39, "host_atoms_well_off_their_sites": 1, "over_the_lowest_form_eV": {"r²SCAN": 0.51}}, {"form": "G", "Re": {"height_A": 2.59, "neighbours_A": {"W": [2.63, 2.65, 2.66, 2.68, 2.69, 2.73, 2.74, 2.85, 3.04, 3.12, 3.19, 3.2, 3.23]}, "next_atom_beyond_those_A": 3.84, "Voronoi_volume_A3": 15.5, "from_the_nearest_W_site_A": 0.19, "Bader_charge_e": -0.71}, "W_atom_farthest_off_a_site": {"height_A": 0.15, "neighbours_A": {"W": [2.34, 2.42, 2.57, 2.65, 2.77, 2.79]}, "next_atom_beyond_those_A": 3.0, "Voronoi_volume_A3": 15.9, "from_the_nearest_W_site_A": 1.77}, "Re_to_that_A": 3.84, "host_atoms_well_off_their_sites": 1, "over_the_lowest_form_eV": {"r²SCAN": 0.58}}, {"form": "H", "Re": {"height_A": 1.14, "neighbours_A": {"W": [2.51, 2.55, 2.65, 2.69, 2.74, 2.9, 3.02, 3.14, 3.16]}, "next_atom_beyond_those_A": 3.22, "Voronoi_volume_A3": 17.0, "from_the_nearest_W_site_A": 0.21, "Bader_charge_e": -0.59}, "W_atom_farthest_off_a_site": {"height_A": 0.94, "neighbours_A": {"Re": [2.51], "W": [2.53, 2.55, 2.55, 2.55, 2.7, 2.72, 2.89]}, "next_atom_beyond_those_A": 3.19, "Voronoi_volume_A3": 15.1, "from_the_nearest_W_site_A": 1.42}, "Re_to_that_A": 2.51, "host_atoms_well_off_their_sites": 4, "over_the_lowest_form_eV": {"r²SCAN": 0.94}}], "lowest_form_over_the_lowest_state_of_Re_here_eV": {"r²SCAN": 2.35, "PBEsol": 2.26, "RPBE": 2.02}, "main_hops": [{"hop": 1, "between_forms": ["one that isn't listed", "one that isn't listed"], "atoms_that_move_A": [["Re", 1.76], ["W", 1.11], ["W", 1.08], ["W", 0.99], ["W", 0.87], ["W", 0.86]], "Re_at_the_top": {"height_A": 0.11, "neighbours_A": {"W": [2.34, 2.38, 2.58, 2.6, 2.82, 2.83, 2.85]}, "next_atom_beyond_those_A": 2.96, "Voronoi_volume_A3": 15.5, "Bader_charge_e": -0.8}, "top_over_the_lowest_form_eV": {"r²SCAN": 0.51}}, {"hop": 2, "between_forms": ["one that isn't listed", "one that isn't listed"], "atoms_that_move_A": [["W", 1.21], ["W", 0.9], ["W", 0.89], ["Re", 0.86], ["W", 0.8]], "Re_at_the_top": {"height_A": 0.01, "neighbours_A": {"W": [2.33, 2.37, 2.49, 2.63, 2.78, 2.85]}, "next_atom_beyond_those_A": 2.99, "Voronoi_volume_A3": 15.4, "Bader_charge_e": -0.85}, "top_over_the_lowest_form_eV": {"r²SCAN": 0.54}}, {"hop": 3, "between_forms": ["one that isn't listed", "one that isn't listed"], "atoms_that_move_A": [["Re", 1.59], ["W", 0.81]], "Re_at_the_top": {"height_A": 0.0, "neighbours_A": {"W": [2.33, 2.37, 2.48, 2.64, 2.8, 2.84]}, "next_atom_beyond_those_A": 3.01, "Voronoi_volume_A3": 15.4, "Bader_charge_e": -0.85}, "top_over_the_lowest_form_eV": {"r²SCAN": 0.54}}, {"hop": 4, "between_forms": ["C", "E"], "atoms_that_move_A": [["Re", 1.75], ["W", 0.88]], "Re_at_the_top": {"height_A": 0.0, "neighbours_A": {"W": [2.33, 2.37, 2.48, 2.64, 2.81, 2.83]}, "next_atom_beyond_those_A": 3.01, "Voronoi_volume_A3": 15.5, "Bader_charge_e": -0.84}, "top_over_its_two_ends_eV": {"r²SCAN": [0.47, 0.4]}, "top_over_the_lowest_form_eV": {"r²SCAN": 0.57}}, {"hop": 5, "between_forms": ["A", "G"], "atoms_that_move_A": [["Re", 1.79], ["W", 1.52], ["W", 1.05]], "Re_at_the_top": {"height_A": 2.08, "neighbours_A": {"W": [2.46, 2.54, 2.65, 2.8, 2.81, 2.84, 2.94, 3.01, 3.03]}, "next_atom_beyond_those_A": 3.21, "Voronoi_volume_A3": 16.9, "Bader_charge_e": -0.52}, "top_over_its_two_ends_eV": {"r²SCAN": [1.87, 1.29]}, "top_over_the_lowest_form_eV": {"r²SCAN": 1.87}}, {"hop": 6, "between_forms": ["F", "H"], "atoms_that_move_A": [["W", 1.84], ["W", 1.56], ["W", 0.94]], "W_at_the_top": {"height_A": 1.52, "neighbours_A": {"W": [2.36, 2.49, 2.56, 2.64, 2.89, 2.93, 2.94]}, "next_atom_beyond_those_A": 3.16, "Voronoi_volume_A3": 16.5, "Bader_charge_e": -0.11}, "top_over_its_two_ends_eV": {"r²SCAN": [1.58, 1.15]}, "top_over_the_lowest_form_eV": {"r²SCAN": 2.09}}], "lowest_route_along_[001]": {"hops_in_a_repeat": 10, "repeat_A": {"[001]": 12.68, "[1-20]": 0.0}, "highest_hop": 4, "migration_barrier_eV": {"r²SCAN": 0.57, "PBEsol": 0.67, "RPBE": 0.71}}, "lowest_route_along_[1-20]": {"highest_hop": 6, "migration_barrier_eV": {"r²SCAN": 2.09, "PBEsol": 2.05, "RPBE": 2.05}}}], "result": {"in the perfect crystal": {"carried_in_r²SCAN_by": "Re in place of W, with one W vacancy", "activation_energy_eV": {"r²SCAN": 5.31, "PBEsol": 4.94, "RPBE": 4.67}}, "along [001]": {"carried_in_r²SCAN_by": "Re as an interstitial, or on a site beside an interstitial W atom", "activation_energy_eV": {"r²SCAN": 2.92, "PBEsol": 2.93, "RPBE": 2.73}}, "along [1-20]": {"carried_in_r²SCAN_by": "Re in place of W, with one W vacancy", "activation_energy_eV": {"r²SCAN": 4.25, "PBEsol": 4.16, "RPBE": 3.85}}, "segregation_energy_eV_negative_if_bound": {"r²SCAN": -0.57, "PBEsol": -0.58, "RPBE": -0.56}, "easiest_top_over_the_lowest_state_in_the_perfect_crystal_eV": {"r²SCAN": 2.35, "PBEsol": 2.35, "RPBE": 2.17}, "easiest_direction_less_the_perfect_crystal_eV": {"r²SCAN": -2.39, "PBEsol": -2.01, "RPBE": -1.94}, "agreement": "The methods agree on the sign. In r²SCAN, PBEsol and RPBE the activation energy is lower along the boundary. They span 0.45 eV, or 19% of the largest.", "with_the_segregation_energy_counted": {"about": "That difference plus the segregation energy is the change in the activation energy of the flux of Re, while it's dilute and in equilibrium with the perfect crystal. A strongly bound one soon fills its sites, and then gains less.", "easiest_direction_less_the_perfect_crystal_eV": {"r²SCAN": -2.96, "PBEsol": -2.58, "RPBE": -2.5}, "agreement": "The methods agree on the sign. In r²SCAN, PBEsol and RPBE that flux has a lower activation energy along the boundary. They span 0.46 eV, or 16% of the largest."}, "log10_rates": {"about": "The common logarithm of (kT/h) exp(−E/kT), per second, with that activation energy as E. The prefactor is assumed, and entropies and correlation are left out, so it may be off by a few powers of ten.", "at_100_C": {"easiest direction": {"r²SCAN": -26.5, "PBEsol": -26.7, "RPBE": -24.0, "spread": 2.7}, "perfect crystal": {"r²SCAN": -58.8, "PBEsol": -53.8, "RPBE": -50.2, "spread": 8.6}}, "at_400_C": {"easiest direction": {"r²SCAN": -8.7, "PBEsol": -8.8, "RPBE": -7.3, "spread": 1.5}, "perfect crystal": {"r²SCAN": -26.6, "PBEsol": -23.8, "RPBE": -21.8, "spread": 4.8}}}}, "structures": {"of": "Re as an interstitial, or on a site beside an interstitial W atom, at the boundary, relaxed in r²SCAN", "cell_A": [[12.676, 0.0, 0.0], [0.0, 7.0861, 0.0], [0.0, 0.0, 26.4684]], "boundary_at_z_A": 13.23, "symbols": "W W W W W W W W W W W W W W W W W W W W W W W W W W W W W W W W W W W W W W W W W W W W W W W W W W W W W W W W W W W W W W W W W W W W W W W W W W W W W W W W W W W W W W W W W W W W W W W W W W W W W W W W W W W W W W W W W W W W W W W W W W W W W W W W W W W W W W W W W W W W W W W W W W Re", "lowest_form_A": [[3.17, 1.64, 0.0], [10.77, 1.75, 0.14], [0.67, 1.76, 0.32], [5.54, 4.14, 1.03], [8.75, 4.18, 1.05], [2.37, 4.17, 1.06], [11.91, 4.21, 1.06], [7.13, 6.47, 1.43], [4.02, 6.43, 1.46], [10.3, 6.39, 1.52], [0.83, 6.36, 1.56], [5.5, 6.36, 24.9], [8.72, 6.39, 24.95], [2.32, 6.43, 25.01], [11.88, 6.47, 25.04], [7.11, 4.21, 25.4], [3.97, 4.17, 25.41], [10.26, 4.18, 25.42], [0.79, 4.14, 25.44], [5.67, 1.76, 26.15], [8.24, 1.75, 26.32], [5.59, 1.41, 2.29], [8.82, 1.38, 2.38], [2.42, 1.36, 2.47], [11.94, 1.34, 2.5], [7.19, 3.5, 3.06], [4.0, 3.5, 3.09], [10.38, 3.5, 3.1], [0.84, 3.48, 3.12], [5.62, 5.65, 3.69], [8.79, 5.64, 3.72], [2.45, 5.62, 3.76], [11.96, 5.62, 3.77], [7.21, 0.64, 4.43], [4.05, 0.63, 4.46], [10.38, 0.62, 4.48], [0.88, 0.62, 4.5], [5.64, 2.76, 5.16], [8.81, 2.76, 5.18], [2.48, 2.76, 5.22], [11.99, 2.76, 5.22], [7.23, 4.87, 5.83], [4.07, 4.88, 5.86], [10.41, 4.88, 5.87], [0.91, 4.88, 5.88], [5.65, -0.09, 6.55], [8.83, -0.1, 6.54], [2.51, 6.98, 6.6], [11.99, 6.96, 6.62], [7.23, 2.02, 7.26], [4.1, 2.01, 7.32], [10.43, 1.99, 7.24], [0.93, 2.0, 7.3], [5.68, 4.12, 7.98], [8.85, 4.14, 7.95], [2.54, 4.13, 7.99], [12.05, 4.13, 7.98], [7.22, 6.26, 8.56], [4.11, 6.27, 8.71], [10.41, 6.2, 8.79], [0.98, 6.24, 8.72], [5.75, 1.26, 9.52], [8.88, 1.3, 9.29], [2.54, 1.26, 9.47], [12.1, 1.19, 9.4], [7.34, 3.46, 10.08], [4.12, 3.39, 10.09], [0.98, 3.35, 10.06], [5.65, 5.52, 10.77], [8.2, 6.49, 10.94], [2.64, 5.53, 10.87], [12.31, 5.46, 10.86], [6.64, 0.32, 12.82], [4.03, 0.6, 11.71], [10.73, 0.44, 11.53], [0.95, 0.56, 11.82], [5.56, 2.76, 12.2], [8.66, 2.19, 12.16], [2.41, 2.9, 12.18], [11.9, 2.77, 12.14], [7.44, 4.7, 12.71], [4.77, 5.29, 13.34], [9.26, 6.46, 13.42], [2.0, 5.38, 13.4], [11.84, 5.34, 13.57], [6.86, 2.97, 14.42], [3.78, 3.0, 14.34], [10.1, 3.12, 14.26], [0.66, 3.01, 14.28], [5.27, 0.82, 14.96], [8.48, 1.0, 15.11], [2.2, 0.8, 14.79], [11.67, 0.88, 14.83], [6.96, 5.83, 15.5], [3.74, 5.81, 15.68], [10.17, 5.87, 15.78], [0.63, 5.85, 15.71], [5.34, 3.71, 16.41], [8.56, 3.74, 16.39], [2.19, 3.68, 16.38], [11.74, 3.7, 16.36], [6.94, 1.56, 17.11], [3.78, 1.53, 17.08], [10.18, 1.59, 17.09], [0.64, 1.54, 17.03], [5.41, 6.5, 17.76], [8.56, 6.53, 17.79], [2.22, 6.51, 17.77], [11.76, 6.52, 17.79], [6.99, 4.39, 18.47], [3.81, 4.38, 18.5], [10.18, 4.38, 18.5], [0.65, 4.37, 18.5], [5.4, 2.24, 19.18], [8.6, 2.25, 19.18], [2.24, 2.23, 19.17], [11.77, 2.24, 19.18], [7.02, 7.18, 19.87], [3.84, 7.18, 19.89], [10.2, 0.11, 19.9], [0.68, 0.1, 19.91], [5.44, 5.06, 20.6], [8.62, 5.07, 20.6], [2.26, 5.06, 20.61], [11.78, 5.06, 20.62], [7.04, 2.93, 21.24], [3.86, 2.92, 21.26], [10.21, 2.92, 21.28], [0.7, 2.92, 21.3], [5.46, 0.76, 21.96], [8.64, 0.77, 21.98], [2.28, 0.77, 22.01], [11.8, 0.78, 22.03], [7.06, 5.74, 22.71], [3.88, 5.74, 22.73], [10.23, 5.75, 22.75], [0.72, 5.76, 22.78], [5.5, 3.57, 23.34], [8.64, 3.59, 23.36], [2.33, 3.59, 23.37], [11.82, 3.6, 23.38], [7.08, 1.42, 23.96], [3.92, 1.43, 24.0], [10.19, 1.45, 24.08], [0.74, 1.47, 24.18], [10.54, 3.24, 9.94], [9.92, 4.72, 11.77]], "top_of_the_easiest_route_A": [[3.17, 1.64, 0.0], [10.77, 1.75, 0.14], [0.67, 1.76, 0.32], [5.54, 4.14, 1.03], [8.75, 4.18, 1.05], [2.37, 4.17, 1.06], [11.91, 4.21, 1.06], [7.13, 6.47, 1.43], [4.02, 6.43, 1.46], [10.3, 6.39, 1.52], [0.83, 6.36, 1.56], [5.5, 6.36, 24.9], [8.72, 6.39, 24.95], [2.32, 6.43, 25.01], [11.88, 6.47, 25.04], [7.11, 4.21, 25.4], [3.97, 4.17, 25.41], [10.26, 4.18, 25.42], [0.79, 4.14, 25.44], [5.67, 1.76, 26.15], [8.24, 1.75, 26.32], [5.54, 1.45, 2.29], [8.77, 1.42, 2.38], [2.37, 1.4, 2.47], [11.89, 1.39, 2.5], [7.13, 3.56, 3.08], [3.95, 3.56, 3.09], [10.32, 3.56, 3.1], [0.78, 3.54, 3.12], [5.54, 5.72, 3.69], [8.7, 5.71, 3.71], [2.37, 5.7, 3.75], [11.88, 5.7, 3.75], [7.11, 0.73, 4.44], [3.96, 0.72, 4.47], [10.27, 0.72, 4.48], [0.78, 0.71, 4.5], [5.53, 2.86, 5.17], [8.69, 2.86, 5.17], [2.36, 2.86, 5.21], [11.86, 2.87, 5.22], [7.09, 5.0, 5.84], [3.94, 4.99, 5.86], [10.26, 5.0, 5.85], [0.77, 4.99, 5.88], [5.51, 0.03, 6.56], [8.66, 0.03, 6.56], [2.36, 7.1, 6.6], [11.85, 7.11, 6.58], [7.08, 2.15, 7.29], [3.94, 2.15, 7.3], [10.23, 2.16, 7.27], [0.76, 2.16, 7.28], [5.5, 4.28, 7.96], [8.65, 4.29, 7.94], [2.34, 4.29, 8.01], [11.83, 4.3, 7.98], [7.07, 6.43, 8.67], [3.9, 6.41, 8.71], [10.23, 6.42, 8.68], [0.74, 6.4, 8.69], [5.49, 1.44, 9.43], [8.64, 1.45, 9.41], [2.34, 1.43, 9.39], [11.76, 1.48, 9.32], [7.08, 3.6, 10.07], [3.92, 3.59, 10.11], [10.2, 3.6, 10.07], [0.73, 3.62, 10.07], [5.49, 5.73, 10.72], [8.64, 5.74, 10.7], [2.32, 5.68, 10.94], [11.72, 5.7, 10.82], [7.06, 0.76, 11.65], [3.9, 0.71, 11.61], [10.21, 0.72, 11.65], [0.52, 0.84, 11.26], [5.54, 2.95, 12.17], [8.67, 2.93, 12.16], [2.37, 2.83, 12.12], [11.77, 2.95, 12.12], [7.17, 5.38, 12.9], [4.68, 5.5, 13.21], [9.72, 5.38, 13.13], [2.31, 4.84, 13.81], [12.24, 5.18, 13.44], [7.15, 2.95, 14.27], [4.04, 2.83, 14.34], [10.34, 2.86, 14.29], [0.8, 2.73, 14.32], [5.66, 0.61, 14.73], [8.74, 0.6, 14.68], [2.66, 0.69, 15.11], [11.9, 0.65, 14.89], [7.2, 5.59, 15.54], [4.06, 5.59, 15.79], [10.39, 5.63, 15.66], [0.85, 5.63, 15.82], [5.61, 3.48, 16.39], [8.78, 3.5, 16.35], [2.42, 3.47, 16.46], [11.94, 3.5, 16.38], [7.2, 1.34, 16.97], [4.07, 1.37, 17.14], [10.34, 1.36, 17.03], [0.83, 1.36, 17.09], [5.63, 6.34, 17.77], [8.76, 6.34, 17.73], [2.42, 6.34, 17.84], [11.92, 6.35, 17.79], [7.19, 4.21, 18.46], [4.01, 4.21, 18.52], [10.34, 4.22, 18.48], [0.82, 4.2, 18.54], [5.6, 2.09, 19.18], [8.76, 2.09, 19.14], [2.41, 2.08, 19.22], [11.9, 2.09, 19.18], [7.18, 7.05, 19.85], [3.99, 7.05, 19.91], [10.33, -0.03, 19.89], [0.81, -0.03, 19.92], [5.58, 4.94, 20.6], [8.75, 4.94, 20.59], [2.39, 4.94, 20.63], [11.9, 4.94, 20.62], [7.16, 2.82, 21.24], [3.98, 2.81, 21.28], [10.31, 2.82, 21.28], [0.8, 2.81, 21.32], [5.56, 0.67, 21.97], [8.74, 0.68, 21.98], [2.37, 0.68, 22.02], [11.89, 0.68, 22.03], [7.14, 5.66, 22.7], [3.97, 5.66, 22.73], [10.3, 5.68, 22.74], [0.79, 5.68, 22.78], [5.56, 3.52, 23.35], [8.7, 3.53, 23.36], [2.39, 3.53, 23.39], [11.87, 3.53, 23.39], [7.13, 1.37, 23.96], [3.97, 1.38, 24.0], [10.24, 1.4, 24.08], [0.79, 1.43, 24.18], [1.4, -0.02, 13.24]]}, "notes_on_the_results": {"doubts": ["For Re as an interstitial, or on a site beside an interstitial W atom, at the boundary: in its lowest form the two sides have sheared by 0.4 Å, which one defect couldn't do to a wide boundary, so its energy depends on the cell's coverage."]}, "run_times": ["search for forms and paths on the learned potential PET-MAD, 27 runs (127 to 147 atoms): 2 to 1,874 s each on 8 vCPUs (AMD EPYC, Intel Xeon).", "search for forms and paths on the learned potential PET-MAD, 2 runs (145 to 147 atoms): 5,522 to 6,638 s each on 16 vCPUs (AMD EPYC).", "force constants on the learned potential PET-MAD, from which DFT's optimiser starts, 30 runs (145 to 147 atoms): 33 to 328 s each on 8 vCPUs (AMD EPYC, Intel Xeon).", "r²SCAN relaxations of forms, paths and saddles in the DFT code, 37 runs (145 to 147 atoms): 12 to 286 s each on one H100.", "r²SCAN single point, with a search for lower electronic states, in the DFT code, 39 runs (127 to 147 atoms): 30 to 48 s each on one H100.", "PBEsol stresses of the perfect crystal, for its lattice, in the DFT code (1 atoms): 4 s on 16 vCPUs (AMD EPYC).", "PBEsol single point, with a search for lower electronic states, in the DFT code, 15 runs (127 to 147 atoms): 13 to 27 s each on one H100.", "RPBE stresses of the perfect crystal, for its lattice, in the DFT code (1 atoms): 5 s on 16 vCPUs (AMD EPYC).", "RPBE single point, with a search for lower electronic states, in the DFT code, 15 runs (127 to 147 atoms): 14 to 28 s each on one H100.", "PBEsol single point, with a search for lower electronic states, in the DFT code, 2 runs (128 to 146 atoms): 88 to 849 s each on 16 vCPUs (AMD EPYC, Intel Xeon).", "RPBE single point, with a search for lower electronic states, in the DFT code, 2 runs (128 to 146 atoms): 81 to 449 s each on 16 vCPUs (AMD EPYC, Intel Xeon).", "r²SCAN relaxations of forms, paths and saddles in the DFT code, 5 runs (127 to 128 atoms): 351 to 1,197 s each on 8 vCPUs (AMD EPYC 9755)."]}